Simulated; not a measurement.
{"material": "VSi₂ on AlN(000-1)", "family": "contacts to nitride semiconductors", "design": {"semiconductor": "AlN", "face": "(000-1)", "contact": "VSi2"}, "name": "VSi₂ on AlN(000-1)", "semiconductor": "AlN", "semiconductor_face": "(000-1)", "contact": "VSi2", "contact_structure": "CrSi₂ type", "contact_space_group": "P6_222", "spin": "none, so any magnetic order is left out", "terminating_element": null, "segregated_element": null, "method": "Periodic cells of alternating semiconductor and contact, each with two interfaces and its own orientation of the contact, which takes the strain. The learned potential PET-MAD chose each cell's endings and arrangement. Our DFT code then relaxed all but the semiconductor's middle in r²SCAN (PAW, 480 eV). A barrier joins r²SCAN's Fermi level to the bulk's HSE06 band edges through the electrostatic potential in that middle, with spin–orbit coupling in the valence edge. It is the named face's, and the interface energy is the mean of that face's and the opposite one's. The interface energy is against the bulk semiconductor and the strained contact, whose strain energy is the learned potential's, at the chemical potentials given, which are in the middle of any range that is left free, and against the pure element for any added atoms. That with no reservoir has each cell at the potentials that favour it least, of those that the two crystals allow. A relaxation has settled once its forces are under 0.12 eV/Å and the next step promises under 0.03 eV, or once they are under 0.35 eV/Å and two steps have gained under 0.03 eV.", "check_against_measurements": {"summary": "This method failed its comparison with measurements on such contacts. Against published electron barriers of 13 contacts on GaN and AlN, it was 1.16 eV off (root mean square), though studies of n-type and p-type layers differ by more than that among themselves. Within one study, the difference between two contacts was 1.00 eV off, which is worse than the 0.42 eV of predicting none. AlGaN₂, BN, most compounds and interface energies are unchecked. That comparison came before the search was made to favour stoichiometric faces, and a rerun of most of its cases was still worse than predicting none. The calculated gaps of GaN and AlN are 3.15 and 5.61 eV, against a measured 3.43 (Liu et al., MRS Proceedings) and 6.02 (Physical Review B 82, 075208, 2010). So these values are this method's, and aren't known to be a real contact's.", "properties": {}}, "notes": ["on this polar face the barrier is rough, as the potential's slope in the semiconductor's middle is followed in a straight line to the face", "every interface is clean and at 0 K; the search lets the outer 3 to 4 Å of each crystal mix, which for a reactive metal can take up most or all of the contact, as that may be only 11 Å thick", "the search is short and can miss the lowest arrangement, and the barriers have no image lowering or band bending", "the k-mesh is shifted to leave out the zone's centre, so states at a band's very edge aren't sampled; a negative barrier means that the Fermi level lies in the band, and its size is rough", "VASP supplied the band edges' small steps from the k-mesh to the true extrema, and the spin–orbit shift", "in choosing the cells, any more or less N than a stoichiometric face has was priced at whichever end of the semiconductor's range of chemical potentials favours it least", "the search could add or remove outer atoms, so the element that meets the contact needn't be the one that usually ends this face"], "electron_barrier_eV": 1.86, "hole_barrier_eV": 3.75, "hse06_band_gap_eV": 5.61, "interface_energy_J_per_m2": 2.61, "interface_energy_with_no_reservoir_J_per_m2": 2.7, "values_are": "means over the cells", "cells_without_a_result": 0, "barrier_standard_error_eV": 0.18, "barrier_standard_error_is": "from these cells' scatter", "chemical_potentials_against_the_elements_eV": {"Al": -1.63, "N": -1.63, "V": -0.7, "Si": -0.35}, "cells": [{"contact_face": "(0001)", "contact_strains_percent": [2.8, 2.8], "area_angstrom2": 75.2, "formula": "Al81N81Si62V31", "electron_barrier_eV": 1.97, "hole_barrier_eV": 3.63, "interface_energy_J_per_m2": 2.7, "rough_electron_barrier_at_the_opposite_face_eV": 2.86, "k_mesh": [4, 4, 1], "largest_force_eV_per_angstrom": 0.07, "relaxation_settled": true, "thickest_mixed_layer_angstrom": 0.0, "contact_atoms": 93, "contact_atoms_over_3.6_angstrom_from_the_semiconductors": 72, "structure_from_the_learned_potential": {"lattice_angstrom": [[9.318, 0.0, 0.0], [4.659, 8.069, 0.0], [2.171, -0.827, 39.343]], "species": ["Si", "Si", "Si", "V", "V", "V", "Si", "Si", "Si", "Si", "Si", "V", "V", "V", "Si", "V", "V", "Si", "Si", "Si", "Si", "Si", "Si", "Si", "Al", "Al", "Al", "Al", "Al", "Al", "Al", "Al", "Al", "N", "N", "N", "N", "N", "N", "N", "N", "N", "Al", "Al", "Al", "Al", "Al", "Al", "Al", "Al", "Al", "N", "N", "N", "N", "N", "N", "N", "N", "N", "Al", "Al", "Al", "Al", "Al", "Al", "Al", "Al", "Al", "N", "N", "N", "N", "N", "N", "N", "N", "N", "Al", "Al", "Al", "Al", "Al", "Al", "Al", "Al", "Al", "N", "N", "N", "N", "N", "N", "N", "N", "N", "Al", "Al", "Al", "Al", "Al", "Al", "Al", "Al", "Al", "N", "N", "N", "N", "N", "N", "N", "N", "N", "Al", "Al", "Al", "Al", "Al", "Al", "Al", "Al", "Al", "N", "N", "N", "N", "N", "N", "N", "N", "N", "Al", "Al", "Al", "Al", "Al", "Al", "Al", "Al", "Al", "N", "N", "N", "N", "N", "N", "N", "N", "N", "Al", "Al", "Al", "Al", "Al", "Al", "Al", "Al", "Al", "N", "N", "N", "N", "N", "N", "N", "N", "N", "Al", "Al", "Al", "Al", "Al", "Al", "Al", "Al", "Al", "N", "N", "N", "N", "N", "N", "N", "N", "N", "Si", "Si", "Si", "Si", "Si", "Si", "V", "V", "V", "V", "V", "V", "Si", "Si", "Si", "Si", "V", "Si", "Si", "Si", "Si", "Si", "Si", "Si", "Si", "V", "V", "V", "V", "Si", "Si", "Si", "Si", "Si", "Si", "Si", "Si", "Si", "Si", "Si", "Si", "V", "V", "V", "V", "Si", "Si", "Si", "Si", "V", "V", "V", "V", "Si", "Si", "Si", "Si", "Si", "Si", "Si", "Si", "V", "V", "V", "V", "Si", "Si", "Si", "Si"], "cartesian_positions_angstrom": [[8.053, 6.091, -14.858], [10.499, 4.73, -14.848], [8.118, 0.73, -14.833], [10.42, 7.423, -14.843], [8.109, 3.408, -14.843], [5.78, 7.431, -14.842], [10.415, 2.034, -14.799], [12.751, 6.075, -14.794], [5.73, 2.038, -14.787], [3.479, 0.715, -14.779], [5.808, 4.749, -14.775], [3.454, 3.392, -14.792], [9.274, 5.413, -12.941], [6.975, 1.356, -12.798], [9.276, 0.025, -12.805], [4.616, 5.458, -12.747], [2.248, 1.354, -12.75], [9.244, 2.732, -12.718], [11.583, 6.785, -12.714], [6.954, 6.764, -12.713], [4.608, 2.744, -12.686], [9.324, 8.068, -12.666], [11.557, 4.08, -12.667], [7.002, 4.033, -12.663], [7.797, 8.05, -10.29], [6.245, 5.358, -10.29], [10.84, 8.051, -10.284], [7.763, 2.728, -10.283], [10.881, 2.737, -10.267], [12.387, 5.346, -10.267], [9.32, 5.379, -10.249], [4.665, 8.066, -10.29], [4.651, 2.694, -10.172], [1.572, 0.914, -9.753], [4.655, 6.25, -9.754], [7.753, 0.905, -9.743], [7.762, 6.277, -9.658], [9.323, 3.586, -9.643], [10.875, 6.272, -9.644], [4.657, 0.888, -9.634], [6.217, 3.591, -9.63], [3.099, 3.59, -9.601], [7.754, 0.903, -7.777], [4.658, 6.262, -7.774], [1.565, 0.905, -7.774], [7.763, 6.277, -7.74], [9.318, 3.585, -7.731], [10.872, 6.277, -7.732], [4.659, 0.89, -7.724], [6.218, 3.589, -7.722], [3.101, 3.589, -7.703], [4.661, 8.068, -7.238], [7.756, 8.07, -7.178], [6.206, 5.386, -7.177], [6.22, 0.002, -7.175], [7.768, 2.681, -7.174], [9.317, 5.381, -7.17], [4.662, 2.687, -7.165], [1.549, 2.68, -7.169], [3.112, 5.388, -7.169], [0.001, -0.0, -5.286], [10.868, 2.685, -5.258], [12.427, 5.385, -5.258], [7.761, 8.069, -5.263], [4.661, 2.688, -5.256], [6.21, 5.383, -5.262], [10.876, 8.07, -5.262], [7.767, 2.686, -5.262], [9.318, 5.38, -5.259], [7.771, 0.893, -4.691], [9.317, 3.585, -4.686], [10.871, 6.276, -4.686], [1.548, 0.892, -4.69], [3.105, 3.586, -4.688], [4.66, 6.282, -4.69], [4.659, 0.893, -4.688], [6.214, 3.587, -4.688], [7.764, 6.276, -4.686], [7.765, 0.897, -2.781], [9.318, 3.586, -2.781], [10.871, 6.276, -2.781], [1.553, 0.897, -2.781], [3.106, 3.586, -2.781], [4.659, 6.276, -2.781], [4.659, 0.897, -2.781], [6.212, 3.586, -2.781], [7.765, 6.276, -2.781], [0.0, 0.0, -2.193], [10.871, 2.69, -2.193], [12.424, 5.38, -2.193], [7.765, 8.069, -2.193], [4.659, 2.69, -2.193], [6.212, 5.38, -2.193], [10.871, 8.069, -2.193], [7.765, 2.69, -2.193], [9.318, 5.38, -2.193], [0.0, 0.0, -0.294], [10.871, 2.69, -0.294], [12.424, 5.38, -0.294], [7.765, 8.069, -0.294], [4.659, 2.69, -0.294], [6.212, 5.38, -0.294], [10.871, 8.069, -0.294], [7.765, 2.69, -0.294], [9.318, 5.38, -0.294], [7.765, 0.897, 0.294], [9.318, 3.586, 0.294], [10.871, 6.276, 0.294], [1.553, 0.897, 0.294], [3.106, 3.586, 0.294], [4.659, 6.276, 0.294], [4.659, 0.897, 0.294], [6.212, 3.586, 0.294], [7.765, 6.276, 0.294], [7.765, 0.897, 2.193], [9.318, 3.586, 2.193], [10.871, 6.276, 2.193], [1.553, 0.897, 2.193], [3.106, 3.586, 2.193], [4.659, 6.276, 2.193], [4.659, 0.897, 2.193], [6.212, 3.586, 2.193], [7.765, 6.276, 2.193], [0.0, 0.0, 2.781], [10.871, 2.69, 2.781], [12.424, 5.38, 2.781], [7.765, 8.069, 2.781], [4.659, 2.69, 2.781], [6.212, 5.38, 2.781], [10.871, 8.069, 2.781], [7.765, 2.69, 2.781], [9.318, 5.38, 2.781], [0.001, -0.002, 4.67], [10.869, 2.691, 4.668], [12.428, 5.379, 4.666], [7.763, 8.069, 4.675], [4.657, 2.691, 4.674], [6.212, 5.378, 4.669], [10.876, 8.069, 4.668], [7.766, 2.689, 4.665], [9.32, 5.38, 4.67], [7.769, 0.898, 5.287], [9.315, 3.584, 5.281], [10.879, 6.273, 5.284], [1.545, 0.902, 5.285], [3.098, 3.592, 5.292], [4.658, 6.274, 5.298], [4.665, 0.894, 5.272], [6.216, 3.585, 5.28], [7.763, 6.27, 5.28], [4.662, 0.89, 7.148], [6.213, 3.586, 7.157], [9.314, 3.587, 7.157], [7.757, 6.269, 7.163], [10.894, 6.271, 7.161], [7.778, 0.895, 7.166], [1.539, 0.907, 7.169], [3.088, 3.599, 7.176], [4.662, 6.268, 7.184], [3.096, 0.003, 7.723], [4.649, 2.696, 7.737], [9.337, 5.378, 7.763], [10.892, 8.061, 7.779], [6.205, 5.362, 7.806], [4.654, 8.058, 7.818], [7.769, 2.689, 7.813], [10.848, 2.705, 7.817], [3.117, 5.385, 7.862], [7.732, 8.056, 9.58], [4.646, 2.699, 9.582], [9.319, 5.413, 9.617], [10.914, 8.059, 9.639], [7.739, 2.708, 9.69], [4.697, 8.056, 9.698], [6.242, 5.331, 9.698], [10.82, 2.699, 9.704], [3.145, 5.384, 9.764], [4.678, 0.874, 10.075], [7.78, 6.284, 10.158], [1.557, 0.911, 10.242], [3.083, 3.577, 10.281], [6.165, 3.529, 10.301], [7.798, 0.885, 10.318], [10.895, 6.284, 10.337], [9.27, 3.644, 10.374], [4.711, 6.266, 10.405], [4.352, 0.962, 11.825], [3.172, 3.102, 12.035], [5.369, 6.516, 12.117], [7.798, 1.207, 12.107], [10.439, 6.22, 12.097], [8.962, 4.249, 12.111], [7.889, 6.592, 12.173], [1.928, 0.645, 12.198], [5.9, 2.96, 12.224], [6.772, 4.612, 14.004], [11.391, 4.576, 14.053], [9.136, 0.489, 14.042], [11.48, 7.307, 13.994], [4.32, 5.922, 14.104], [9.173, 3.033, 14.082], [4.43, 3.396, 14.135], [4.5, 0.505, 14.18], [2.13, 1.973, 14.163], [6.775, 7.31, 14.217], [6.742, 1.882, 14.214], [9.07, 5.945, 14.247], [10.221, 3.949, 16.164], [12.58, 7.956, 16.184], [5.608, 3.944, 16.2], [7.952, 7.964, 16.229], [7.951, 2.583, 16.21], [10.29, 6.618, 16.207], [3.301, 2.581, 16.207], [5.581, 6.594, 16.204], [0.96, 1.192, 16.197], [3.274, 5.227, 16.211], [5.633, 1.213, 16.246], [7.906, 5.221, 16.222], [7.917, 1.203, 18.281], [10.248, 5.241, 18.274], [3.258, 1.219, 18.29], [5.579, 5.245, 18.287], [3.31, 3.927, 18.289], [5.643, 7.961, 18.283], [7.978, 3.925, 18.297], [10.302, 7.953, 18.301], [10.275, 2.572, 18.267], [12.602, 6.604, 18.283], [5.618, 2.574, 18.293], [7.943, 6.606, 18.286], [9.11, 3.261, 20.366], [11.446, 7.303, 20.368], [4.455, 3.272, 20.37], [6.78, 7.302, 20.367], [11.437, 4.586, 20.351], [9.11, 0.552, 20.356], [6.778, 4.585, 20.358], [4.45, 0.554, 20.361], [2.117, 1.87, 20.359], [4.452, 5.906, 20.367], [6.782, 1.867, 20.373], [9.108, 5.899, 20.365], [10.259, 3.93, 22.424], [12.583, 7.978, 22.444], [5.597, 3.927, 22.453], [7.925, 7.97, 22.44], [7.943, 2.568, 22.46], [10.271, 6.614, 22.436], [3.288, 2.562, 22.438], [5.615, 6.599, 22.45], [0.976, 1.21, 22.434], [3.302, 5.243, 22.431], [5.634, 1.205, 22.459], [7.961, 5.227, 22.446]]}, "structure_relaxed_in_r2scan": {"lattice_angstrom": [[9.318, 0.0, 0.0], [4.659, 8.069, 0.0], [2.336, -0.917, 39.384]], "species": ["Si", "Si", "Si", "V", "V", "V", "Si", "Si", "Si", "Si", "Si", "V", "V", "V", "Si", "V", "V", "Si", "Si", "Si", "Si", "Si", "Si", "Si", "Al", "Al", "Al", "Al", "Al", "Al", "Al", "Al", "Al", "N", "N", "N", "N", "N", "N", "N", "N", "N", "Al", "Al", "Al", "Al", "Al", "Al", "Al", "Al", "Al", "N", "N", "N", "N", "N", "N", "N", "N", "N", "Al", "Al", "Al", "Al", "Al", "Al", "Al", "Al", "Al", "N", "N", "N", "N", "N", "N", "N", "N", "N", "Al", "Al", "Al", "Al", "Al", "Al", "Al", "Al", "Al", "N", "N", "N", "N", "N", "N", "N", "N", "N", "Al", "Al", "Al", "Al", "Al", "Al", "Al", "Al", "Al", "N", "N", "N", "N", "N", "N", "N", "N", "N", "Al", "Al", "Al", "Al", "Al", "Al", "Al", "Al", "Al", "N", "N", "N", "N", "N", "N", "N", "N", "N", "Al", "Al", "Al", "Al", "Al", "Al", "Al", "Al", "Al", "N", "N", "N", "N", "N", "N", "N", "N", "N", "Al", "Al", "Al", "Al", "Al", "Al", "Al", "Al", "Al", "N", "N", "N", "N", "N", "N", "N", "N", "N", "Al", "Al", "Al", "Al", "Al", "Al", "Al", "Al", "Al", "N", "N", "N", "N", "N", "N", "N", "N", "N", "Si", "Si", "Si", "Si", "Si", "Si", "V", "V", "V", "V", "V", "V", "Si", "Si", "Si", "Si", "V", "Si", "Si", "Si", "Si", "Si", "Si", "Si", "Si", "V", "V", "V", "V", "Si", "Si", "Si", "Si", "Si", "Si", "Si", "Si", "Si", "Si", "Si", "Si", "V", "V", "V", "V", "Si", "Si", "Si", "Si", "V", "V", "V", "V", "Si", "Si", "Si", "Si", "Si", "Si", "Si", "Si", "V", "V", "V", "V", "Si", "Si", "Si", "Si"], "cartesian_positions_angstrom": [[7.872, 6.208, -14.897], [10.349, 4.834, -14.857], [7.975, 0.848, -14.876], [10.25, 7.536, -14.877], [7.95, 3.535, -14.877], [5.6, 7.546, -14.881], [10.242, 2.143, -14.815], [12.568, 6.183, -14.818], [5.536, 2.159, -14.806], [3.326, 0.83, -14.791], [5.648, 4.868, -14.79], [3.286, 3.514, -14.756], [9.087, 5.535, -12.987], [6.802, 1.454, -12.886], [9.087, 0.146, -12.808], [4.465, 5.616, -12.772], [2.062, 1.421, -12.771], [9.052, 2.84, -12.726], [11.404, 6.927, -12.735], [6.782, 6.878, -12.782], [4.463, 2.837, -12.613], [9.179, 8.134, -12.659], [11.352, 4.221, -12.544], [6.886, 4.14, -12.638], [7.805, 8.058, -10.328], [6.235, 5.338, -10.323], [10.852, 8.048, -10.31], [7.773, 2.722, -10.308], [10.928, 2.748, -10.273], [12.405, 5.297, -10.271], [9.341, 5.365, -10.314], [4.682, 8.052, -10.305], [4.65, 2.691, -10.184], [1.58, 0.907, -9.745], [4.664, 6.246, -9.739], [7.772, 0.894, -9.736], [7.762, 6.272, -9.69], [9.34, 3.576, -9.651], [10.893, 6.263, -9.656], [4.669, 0.881, -9.633], [6.225, 3.576, -9.623], [3.125, 3.573, -9.533], [7.769, 0.895, -7.804], [4.667, 6.254, -7.795], [1.574, 0.9, -7.798], [7.772, 6.27, -7.786], [9.331, 3.579, -7.764], [10.884, 6.268, -7.766], [4.671, 0.884, -7.748], [6.226, 3.578, -7.743], [3.118, 3.578, -7.688], [4.672, 8.061, -7.223], [7.767, 8.062, -7.178], [6.218, 5.379, -7.174], [6.231, -0.006, -7.173], [7.78, 2.676, -7.17], [9.323, 5.376, -7.172], [4.679, 2.674, -7.137], [1.554, 2.672, -7.151], [3.121, 5.386, -7.151], [0.007, -0.004, -5.298], [10.871, 2.679, -5.263], [12.432, 5.384, -5.263], [7.767, 8.063, -5.277], [4.671, 2.682, -5.255], [6.217, 5.38, -5.276], [10.882, 8.065, -5.276], [7.774, 2.682, -5.274], [9.322, 5.377, -5.275], [7.775, 0.89, -4.682], [9.322, 3.585, -4.675], [10.874, 6.274, -4.675], [1.555, 0.887, -4.679], [3.11, 3.583, -4.677], [4.667, 6.279, -4.679], [4.664, 0.886, -4.676], [6.222, 3.585, -4.676], [7.769, 6.273, -4.678], [7.765, 0.897, -2.781], [9.318, 3.586, -2.781], [10.871, 6.276, -2.781], [1.553, 0.897, -2.781], [3.106, 3.586, -2.781], [4.659, 6.276, -2.781], [4.659, 0.897, -2.781], [6.212, 3.586, -2.781], [7.765, 6.276, -2.781], [0.0, 0.0, -2.193], [10.871, 2.69, -2.193], [12.424, 5.38, -2.193], [7.765, 8.069, -2.193], [4.659, 2.69, -2.193], [6.212, 5.38, -2.193], [10.871, 8.069, -2.193], [7.765, 2.69, -2.193], [9.318, 5.38, -2.193], [0.0, 0.0, -0.294], [10.871, 2.69, -0.294], [12.424, 5.38, -0.294], [7.765, 8.069, -0.294], [4.659, 2.69, -0.294], [6.212, 5.38, -0.294], [10.871, 8.069, -0.294], [7.765, 2.69, -0.294], [9.318, 5.38, -0.294], [7.765, 0.897, 0.294], [9.318, 3.586, 0.294], [10.871, 6.276, 0.294], [1.553, 0.897, 0.294], [3.106, 3.586, 0.294], [4.659, 6.276, 0.294], [4.659, 0.897, 0.294], [6.212, 3.586, 0.294], [7.765, 6.276, 0.294], [7.765, 0.897, 2.193], [9.318, 3.586, 2.193], [10.871, 6.276, 2.193], [1.553, 0.897, 2.193], [3.106, 3.586, 2.193], [4.659, 6.276, 2.193], [4.659, 0.897, 2.193], [6.212, 3.586, 2.193], [7.765, 6.276, 2.193], [0.0, 0.0, 2.781], [10.871, 2.69, 2.781], [12.424, 5.38, 2.781], [7.765, 8.069, 2.781], [4.659, 2.69, 2.781], [6.212, 5.38, 2.781], [10.871, 8.069, 2.781], [7.765, 2.69, 2.781], [9.318, 5.38, 2.781], [0.002, -0.003, 4.678], [10.868, 2.69, 4.676], [12.427, 5.376, 4.673], [7.762, 8.066, 4.687], [4.657, 2.688, 4.685], [6.213, 5.375, 4.679], [10.875, 8.067, 4.678], [7.765, 2.687, 4.674], [9.318, 5.378, 4.678], [7.771, 0.895, 5.274], [9.314, 3.584, 5.27], [10.88, 6.269, 5.271], [1.545, 0.902, 5.273], [3.098, 3.591, 5.281], [4.658, 6.272, 5.282], [4.665, 0.892, 5.262], [6.217, 3.582, 5.271], [7.764, 6.266, 5.272], [4.659, 0.886, 7.158], [6.213, 3.58, 7.169], [9.314, 3.584, 7.161], [7.756, 6.265, 7.174], [10.895, 6.263, 7.163], [7.783, 0.889, 7.17], [1.54, 0.904, 7.174], [3.091, 3.596, 7.184], [4.665, 6.264, 7.183], [3.092, -0.001, 7.694], [4.647, 2.69, 7.715], [9.338, 5.374, 7.747], [10.893, 8.053, 7.741], [6.204, 5.36, 7.779], [4.66, 8.05, 7.791], [7.774, 2.682, 7.783], [10.849, 2.704, 7.79], [3.12, 5.384, 7.836], [7.718, 8.05, 9.58], [4.658, 2.698, 9.59], [9.309, 5.412, 9.63], [10.908, 8.053, 9.62], [7.74, 2.696, 9.692], [4.7, 8.054, 9.703], [6.239, 5.328, 9.701], [10.817, 2.699, 9.705], [3.147, 5.386, 9.766], [4.667, 0.857, 10.014], [7.768, 6.285, 10.117], [1.556, 0.915, 10.208], [3.084, 3.578, 10.239], [6.178, 3.533, 10.237], [7.795, 0.872, 10.263], [10.894, 6.284, 10.301], [9.268, 3.637, 10.352], [4.712, 6.267, 10.39], [4.397, 1.02, 11.775], [3.222, 3.082, 11.999], [5.384, 6.531, 12.114], [7.622, 1.059, 12.088], [10.448, 6.18, 12.082], [8.977, 4.246, 12.105], [7.872, 6.597, 12.163], [1.99, 0.666, 12.185], [5.902, 2.924, 12.202], [6.76, 4.689, 13.969], [11.364, 4.58, 13.978], [9.114, 0.474, 13.985], [11.484, 7.296, 13.963], [4.334, 5.914, 14.096], [9.168, 3.026, 14.06], [4.46, 3.414, 14.092], [4.466, 0.533, 14.163], [2.135, 1.996, 14.141], [6.772, 7.331, 14.206], [6.768, 1.944, 14.195], [9.085, 5.944, 14.225], [10.216, 3.979, 16.128], [12.589, 7.986, 16.147], [5.605, 3.978, 16.181], [7.944, 7.986, 16.212], [7.956, 2.616, 16.202], [10.282, 6.671, 16.187], [3.315, 2.594, 16.183], [5.569, 6.616, 16.188], [0.945, 1.217, 16.188], [3.269, 5.246, 16.196], [5.649, 1.239, 16.214], [7.905, 5.248, 16.197], [7.906, 1.221, 18.267], [10.229, 5.261, 18.258], [3.243, 1.236, 18.278], [5.568, 5.266, 18.278], [3.317, 3.955, 18.274], [5.648, 7.99, 18.271], [7.979, 3.961, 18.289], [10.308, 7.987, 18.29], [10.27, 2.601, 18.252], [12.592, 6.627, 18.266], [5.614, 2.604, 18.269], [7.938, 6.632, 18.265], [9.104, 3.297, 20.359], [11.443, 7.338, 20.362], [4.454, 3.306, 20.368], [6.781, 7.338, 20.362], [11.435, 4.611, 20.342], [9.106, 0.576, 20.348], [6.771, 4.609, 20.361], [4.448, 0.579, 20.362], [2.113, 1.885, 20.354], [4.444, 5.916, 20.363], [6.77, 1.88, 20.369], [9.099, 5.919, 20.36], [10.254, 3.96, 22.433], [12.576, 8.014, 22.455], [5.589, 3.944, 22.478], [7.913, 8.009, 22.453], [7.942, 2.596, 22.466], [10.262, 6.651, 22.44], [3.279, 2.588, 22.448], [5.613, 6.621, 22.447], [0.967, 1.235, 22.441], [3.307, 5.253, 22.446], [5.633, 1.234, 22.487], [7.965, 5.244, 22.458]]}}, {"contact_face": "(0001)", "contact_strains_percent": [4.7, 4.7], "area_angstrom2": 58.5, "formula": "Al63N63Si46V24", "electron_barrier_eV": 2.09, "hole_barrier_eV": 3.52, "interface_energy_J_per_m2": 2.51, "rough_electron_barrier_at_the_opposite_face_eV": 2.74, "k_mesh": [4, 4, 1], "largest_force_eV_per_angstrom": 0.061, "relaxation_settled": true, "thickest_mixed_layer_angstrom": 0.0, "contact_atoms": 70, "contact_atoms_over_3.6_angstrom_from_the_semiconductors": 54, "structure_from_the_learned_potential": {"lattice_angstrom": [[-7.765, -2.69, 0.0], [-1.553, -8.069, 0.0], [1.579, 3.207, 39.202]], "species": ["Si", "V", "Si", "Si", "V", "Si", "Si", "Si", "V", "V", "V", "V", "Si", "Si", "Si", "Si", "Si", "Si", "Al", "Al", "Al", "Al", "Al", "Al", "Al", "N", "N", "N", "N", "N", "N", "N", "Al", "Al", "Al", "Al", "Al", "Al", "Al", "N", "N", "N", "N", "N", "N", "N", "Al", "Al", "Al", "Al", "Al", "Al", "Al", "N", "N", "N", "N", "N", "N", "N", "Al", "Al", "Al", "Al", "Al", "Al", "Al", "N", "N", "N", "N", "N", "N", "N", "Al", "Al", "Al", "Al", "Al", "Al", "Al", "N", "N", "N", "N", "N", "N", "N", "Al", "Al", "Al", "Al", "Al", "Al", "Al", "N", "N", "N", "N", "N", "N", "N", "Al", "Al", "Al", "Al", "Al", "Al", "Al", "N", "N", "N", "N", "N", "N", "N", "Al", "Al", "Al", "Al", "Al", "Al", "Al", "N", "N", "N", "N", "N", "N", "N", "Al", "Al", "Al", "Al", "Al", "Al", "Al", "N", "N", "N", "N", "N", "N", "N", "Si", "Si", "Si", "Si", "V", "V", "V", "V", "V", "V", "Si", "Si", "Si", "Si", "Si", "Si", "V", "V", "V", "Si", "Si", "Si", "Si", "Si", "Si", "Si", "Si", "Si", "V", "V", "V", "Si", "Si", "Si", "Si", "Si", "Si", "Si", "Si", "Si", "V", "V", "V", "V", "V", "V", "Si", "Si", "Si", "Si", "Si", "Si"], "cartesian_positions_angstrom": [[-8.322, -9.484, -14.821], [-4.691, -3.231, -14.818], [-2.625, -5.025, -14.785], [-7.271, -4.17, -14.77], [-7.799, -6.79, -14.811], [-5.232, -5.889, -14.754], [-5.711, -8.611, -14.756], [-2.129, -2.263, -14.745], [-3.151, -7.706, -14.766], [-6.98, -2.749, -12.85], [-2.363, -3.704, -12.802], [-5.53, -7.231, -12.734], [-8.004, -8.165, -12.785], [-4.947, -4.53, -12.691], [-4.419, -1.947, -12.716], [-2.769, -6.344, -12.7], [-7.646, -5.492, -12.682], [-1.851, -0.876, -12.576], [-6.22, -5.355, -10.319], [-1.546, -2.661, -10.28], [-1.599, -8.082, -10.237], [-4.583, -8.11, -10.25], [-7.774, -8.079, -10.276], [-3.129, -5.378, -10.243], [-4.652, -2.698, -10.25], [-6.178, -7.18, -9.781], [-1.568, -4.472, -9.706], [-4.673, -4.49, -9.656], [-7.761, -4.492, -9.646], [-7.783, -9.875, -9.688], [-3.102, -1.805, -9.627], [-3.101, -7.157, -9.61], [-6.197, -7.172, -7.781], [-1.56, -4.473, -7.756], [-7.764, -4.489, -7.732], [-7.771, -9.87, -7.755], [-4.665, -4.486, -7.733], [-3.105, -1.798, -7.723], [-3.102, -7.168, -7.71], [-7.759, -8.063, -7.219], [-6.211, -5.395, -7.183], [-4.664, -8.068, -7.176], [-4.666, -2.692, -7.176], [-3.103, -5.37, -7.17], [-1.551, -2.693, -7.167], [-7.761, -2.695, -7.168], [-7.762, -8.068, -5.278], [-6.211, -5.386, -5.264], [-4.662, -2.69, -5.262], [-4.663, -8.069, -5.26], [-3.103, -5.376, -5.258], [-1.551, -2.692, -5.258], [0.003, -0.001, -5.258], [-1.548, -4.486, -4.689], [-7.762, -4.485, -4.686], [-7.765, -9.858, -4.69], [-6.215, -7.176, -4.687], [-4.661, -4.484, -4.688], [-3.107, -1.795, -4.688], [-3.107, -7.173, -4.69], [-1.553, -4.483, -2.781], [-7.765, -4.483, -2.781], [-7.765, -9.863, -2.781], [-6.212, -7.173, -2.781], [-4.659, -4.483, -2.781], [-3.106, -1.793, -2.781], [-3.106, -7.173, -2.781], [-7.765, -8.069, -2.193], [-6.212, -5.38, -2.193], [-4.659, -2.69, -2.193], [-4.659, -8.069, -2.193], [-3.106, -5.38, -2.193], [-1.553, -2.69, -2.193], [0.0, 0.0, -2.193], [-7.765, -8.069, -0.294], [-6.212, -5.38, -0.294], [-4.659, -2.69, -0.294], [-4.659, -8.069, -0.294], [-3.106, -5.38, -0.294], [-1.553, -2.69, -0.294], [0.0, 0.0, -0.294], [-1.553, -4.483, 0.294], [-7.765, -4.483, 0.294], [-7.765, -9.863, 0.294], [-6.212, -7.173, 0.294], [-4.659, -4.483, 0.294], [-3.106, -1.793, 0.294], [-3.106, -7.173, 0.294], [-1.553, -4.483, 2.193], [-7.765, -4.483, 2.193], [-7.765, -9.863, 2.193], [-6.212, -7.173, 2.193], [-4.659, -4.483, 2.193], [-3.106, -1.793, 2.193], [-3.106, -7.173, 2.193], [-7.765, -8.069, 2.781], [-6.212, -5.38, 2.781], [-4.659, -2.69, 2.781], [-4.659, -8.069, 2.781], [-3.106, -5.38, 2.781], [-1.553, -2.69, 2.781], [0.0, 0.0, 2.781], [-7.763, -8.071, 4.671], [-6.211, -5.378, 4.672], [-4.66, -2.689, 4.666], [-4.656, -8.071, 4.669], [-3.105, -5.38, 4.675], [-1.554, -2.69, 4.671], [0.0, 0.001, 4.668], [-1.551, -4.484, 5.282], [-7.766, -4.48, 5.279], [-7.765, -9.866, 5.289], [-6.208, -7.176, 5.28], [-4.659, -4.476, 5.284], [-3.112, -1.795, 5.284], [-3.105, -7.177, 5.289], [-6.202, -7.182, 7.158], [-7.77, -4.474, 7.159], [-1.552, -4.484, 7.165], [-3.114, -1.793, 7.164], [-4.661, -4.469, 7.165], [-7.766, -9.868, 7.17], [-3.102, -7.18, 7.175], [-6.215, -5.382, 7.753], [-3.116, -5.38, 7.763], [-1.56, -2.681, 7.768], [-7.755, -8.078, 7.777], [-4.654, -8.084, 7.804], [-7.756, -2.69, 7.818], [-4.662, -2.674, 7.836], [-6.232, -5.372, 9.608], [-3.108, -5.377, 9.628], [-1.537, -2.697, 9.634], [-7.768, -8.069, 9.643], [-4.623, -8.082, 9.684], [-0.016, -0.017, 9.714], [-4.67, -2.656, 9.73], [-1.555, -4.485, 10.166], [-4.689, -4.459, 10.221], [-6.188, -7.196, 10.22], [-7.76, -4.506, 10.265], [-3.111, -7.159, 10.28], [-3.093, -1.799, 10.36], [-7.779, -9.843, 10.372], [-4.687, -4.859, 11.979], [-6.156, -6.821, 11.982], [-2.565, -2.122, 12.089], [-8.302, -9.479, 12.093], [-1.592, -4.49, 12.152], [-7.837, -5.005, 12.207], [-3.051, -6.69, 12.218], [-0.78, -0.458, 13.981], [-7.077, -7.676, 14.055], [-3.809, -3.991, 14.063], [-5.836, -2.248, 14.066], [-3.509, -1.351, 14.067], [-6.329, -4.775, 14.067], [-4.553, -6.895, 14.087], [-1.28, -3.124, 14.179], [-1.848, -5.861, 14.187], [-2.358, -2.228, 16.163], [-5.446, -5.836, 16.14], [-8.532, -9.443, 16.164], [-3.361, -7.625, 16.144], [-4.897, -3.12, 16.176], [-8.005, -6.728, 16.16], [-5.997, -8.544, 16.177], [-7.524, -4.051, 16.14], [-2.888, -4.94, 16.165], [-6.755, -6.258, 18.217], [-2.103, -7.161, 18.216], [-3.644, -2.681, 18.233], [-4.669, -8.074, 18.217], [-6.222, -3.599, 18.216], [-1.563, -4.491, 18.213], [-1.021, -1.82, 18.216], [-4.138, -5.415, 18.221], [-7.246, -8.994, 18.236], [-3.397, -1.355, 20.29], [-6.503, -4.948, 20.287], [-1.846, -5.841, 20.287], [-4.384, -6.73, 20.29], [-5.944, -2.25, 20.292], [-1.282, -3.138, 20.285], [-6.998, -7.628, 20.277], [-0.785, -0.458, 20.275], [-3.891, -4.046, 20.28], [-2.343, -2.256, 22.356], [-5.441, -5.837, 22.352], [-8.555, -9.423, 22.357], [-3.348, -7.608, 22.354], [-4.906, -3.127, 22.351], [-8.044, -6.724, 22.347], [-5.983, -8.544, 22.348], [-7.529, -4.063, 22.347], [-2.87, -4.963, 22.36]]}, "structure_relaxed_in_r2scan": {"lattice_angstrom": [[-7.765, -2.69, 0.0], [-1.553, -8.069, 0.0], [1.538, 3.184, 39.245]], "species": ["Si", "V", "Si", "Si", "V", "Si", "Si", "Si", "V", "V", "V", "V", "Si", "Si", "Si", "Si", "Si", "Si", "Al", "Al", "Al", "Al", "Al", "Al", "Al", "N", "N", "N", "N", "N", "N", "N", "Al", "Al", "Al", "Al", "Al", "Al", "Al", "N", "N", "N", "N", "N", "N", "N", "Al", "Al", "Al", "Al", "Al", "Al", "Al", "N", "N", "N", "N", "N", "N", "N", "Al", "Al", "Al", "Al", "Al", "Al", "Al", "N", "N", "N", "N", "N", "N", "N", "Al", "Al", "Al", "Al", "Al", "Al", "Al", "N", "N", "N", "N", "N", "N", "N", "Al", "Al", "Al", "Al", "Al", "Al", "Al", "N", "N", "N", "N", "N", "N", "N", "Al", "Al", "Al", "Al", "Al", "Al", "Al", "N", "N", "N", "N", "N", "N", "N", "Al", "Al", "Al", "Al", "Al", "Al", "Al", "N", "N", "N", "N", "N", "N", "N", "Al", "Al", "Al", "Al", "Al", "Al", "Al", "N", "N", "N", "N", "N", "N", "N", "Si", "Si", "Si", "Si", "V", "V", "V", "V", "V", "V", "Si", "Si", "Si", "Si", "Si", "Si", "V", "V", "V", "Si", "Si", "Si", "Si", "Si", "Si", "Si", "Si", "Si", "V", "V", "V", "Si", "Si", "Si", "Si", "Si", "Si", "Si", "Si", "Si", "V", "V", "V", "V", "V", "V", "Si", "Si", "Si", "Si", "Si", "Si"], "cartesian_positions_angstrom": [[-8.32, -9.427, -14.832], [-4.671, -3.177, -14.862], [-2.566, -5.013, -14.8], [-7.235, -4.17, -14.79], [-7.759, -6.779, -14.837], [-5.196, -5.843, -14.774], [-5.655, -8.601, -14.781], [-2.116, -2.21, -14.76], [-3.105, -7.675, -14.767], [-6.93, -2.735, -12.9], [-2.344, -3.666, -12.843], [-5.497, -7.216, -12.789], [-8.012, -8.148, -12.767], [-4.884, -4.454, -12.713], [-4.376, -1.912, -12.712], [-2.802, -6.276, -12.642], [-7.62, -5.507, -12.692], [-1.763, -0.851, -12.534], [-6.225, -5.364, -10.352], [-1.548, -2.649, -10.298], [-1.626, -8.072, -10.275], [-4.588, -8.104, -10.278], [-7.765, -8.066, -10.294], [-3.13, -5.412, -10.241], [-4.654, -2.702, -10.294], [-6.182, -7.178, -9.747], [-1.57, -4.472, -9.706], [-4.673, -4.496, -9.667], [-7.757, -4.484, -9.651], [-7.785, -9.872, -9.703], [-3.114, -1.806, -9.627], [-3.113, -7.172, -9.57], [-6.199, -7.175, -7.8], [-1.562, -4.475, -7.781], [-7.763, -4.488, -7.76], [-7.774, -9.873, -7.786], [-4.668, -4.489, -7.765], [-3.112, -1.798, -7.749], [-3.108, -7.178, -7.71], [-7.764, -8.067, -7.21], [-6.213, -5.394, -7.175], [-4.672, -8.074, -7.156], [-4.671, -2.696, -7.172], [-3.106, -5.37, -7.163], [-1.553, -2.693, -7.166], [-7.758, -2.697, -7.154], [-7.765, -8.07, -5.29], [-6.213, -5.387, -5.275], [-4.665, -2.692, -5.274], [-4.667, -8.072, -5.264], [-3.106, -5.375, -5.267], [-1.553, -2.693, -5.27], [0.004, -0.003, -5.264], [-1.549, -4.486, -4.68], [-7.764, -4.487, -4.677], [-7.765, -9.858, -4.68], [-6.218, -7.176, -4.678], [-4.663, -4.485, -4.678], [-3.108, -1.798, -4.678], [-3.108, -7.174, -4.681], [-1.553, -4.483, -2.781], [-7.765, -4.483, -2.781], [-7.765, -9.863, -2.781], [-6.212, -7.173, -2.781], [-4.659, -4.483, -2.781], [-3.106, -1.793, -2.781], [-3.106, -7.173, -2.781], [-7.765, -8.069, -2.193], [-6.212, -5.38, -2.193], [-4.659, -2.69, -2.193], [-4.659, -8.069, -2.193], [-3.106, -5.38, -2.193], [-1.553, -2.69, -2.193], [0.0, 0.0, -2.193], [-7.765, -8.069, -0.294], [-6.212, -5.38, -0.294], [-4.659, -2.69, -0.294], [-4.659, -8.069, -0.294], [-3.106, -5.38, -0.294], [-1.553, -2.69, -0.294], [0.0, 0.0, -0.294], [-1.553, -4.483, 0.294], [-7.765, -4.483, 0.294], [-7.765, -9.863, 0.294], [-6.212, -7.173, 0.294], [-4.659, -4.483, 0.294], [-3.106, -1.793, 0.294], [-3.106, -7.173, 0.294], [-1.553, -4.483, 2.193], [-7.765, -4.483, 2.193], [-7.765, -9.863, 2.193], [-6.212, -7.173, 2.193], [-4.659, -4.483, 2.193], [-3.106, -1.793, 2.193], [-3.106, -7.173, 2.193], [-7.765, -8.069, 2.781], [-6.212, -5.38, 2.781], [-4.659, -2.69, 2.781], [-4.659, -8.069, 2.781], [-3.106, -5.38, 2.781], [-1.553, -2.69, 2.781], [0.0, 0.0, 2.781], [-7.762, -8.07, 4.68], [-6.211, -5.378, 4.683], [-4.66, -2.689, 4.672], [-4.655, -8.071, 4.677], [-3.104, -5.379, 4.686], [-1.552, -2.691, 4.68], [0.0, -0.0, 4.677], [-1.548, -4.484, 5.274], [-7.766, -4.48, 5.271], [-7.763, -9.866, 5.275], [-6.206, -7.176, 5.268], [-4.658, -4.474, 5.274], [-3.111, -1.796, 5.269], [-3.103, -7.177, 5.278], [-6.197, -7.184, 7.163], [-7.768, -4.475, 7.17], [-1.551, -4.483, 7.176], [-3.111, -1.796, 7.162], [-4.659, -4.471, 7.173], [-7.763, -9.868, 7.171], [-3.097, -7.18, 7.181], [-6.212, -5.386, 7.73], [-3.114, -5.379, 7.738], [-1.561, -2.68, 7.75], [-7.752, -8.078, 7.755], [-4.648, -8.088, 7.772], [-7.75, -2.688, 7.792], [-4.66, -2.673, 7.812], [-6.241, -5.369, 9.611], [-3.103, -5.394, 9.633], [-1.538, -2.698, 9.648], [-7.77, -8.077, 9.643], [-4.617, -8.086, 9.675], [-0.022, -0.024, 9.719], [-4.67, -2.653, 9.728], [-1.551, -4.49, 10.131], [-4.686, -4.456, 10.173], [-6.184, -7.203, 10.179], [-7.762, -4.508, 10.22], [-3.112, -7.166, 10.23], [-3.096, -1.798, 10.346], [-7.781, -9.849, 10.355], [-4.672, -4.874, 11.923], [-6.11, -6.785, 11.94], [-2.569, -2.131, 12.088], [-8.309, -9.46, 12.079], [-1.624, -4.516, 12.134], [-7.822, -5.023, 12.212], [-3.07, -6.685, 12.227], [-0.78, -0.471, 13.932], [-7.111, -7.665, 13.993], [-3.809, -3.978, 14.022], [-5.862, -2.242, 14.054], [-3.52, -1.356, 14.059], [-6.328, -4.787, 14.05], [-4.574, -6.88, 14.066], [-1.298, -3.145, 14.156], [-1.853, -5.844, 14.171], [-2.379, -2.212, 16.144], [-5.453, -5.834, 16.134], [-8.532, -9.445, 16.149], [-3.352, -7.629, 16.121], [-4.889, -3.11, 16.157], [-7.998, -6.724, 16.139], [-6.021, -8.541, 16.156], [-7.55, -4.042, 16.11], [-2.907, -4.939, 16.145], [-6.784, -6.236, 18.212], [-2.122, -7.146, 18.206], [-3.668, -2.661, 18.223], [-4.674, -8.076, 18.197], [-6.232, -3.591, 18.195], [-1.57, -4.484, 18.201], [-1.018, -1.825, 18.203], [-4.127, -5.429, 18.213], [-7.236, -9.002, 18.224], [-3.416, -1.358, 20.295], [-6.524, -4.95, 20.294], [-1.868, -5.843, 20.29], [-4.377, -6.719, 20.294], [-5.935, -2.237, 20.294], [-1.275, -3.123, 20.29], [-7.016, -7.622, 20.269], [-0.791, -0.45, 20.269], [-3.892, -4.042, 20.27], [-2.35, -2.245, 22.376], [-5.445, -5.829, 22.366], [-8.563, -9.422, 22.37], [-3.342, -7.587, 22.368], [-4.897, -3.11, 22.368], [-8.041, -6.715, 22.365], [-6.013, -8.554, 22.361], [-7.545, -4.065, 22.362], [-2.882, -4.96, 22.377]]}}, {"contact_face": "(0001)", "contact_strains_percent": [4.7, 4.7], "area_angstrom2": 58.5, "formula": "Al63N63Si48V22", "electron_barrier_eV": 1.51, "hole_barrier_eV": 4.1, "interface_energy_J_per_m2": 2.61, "rough_electron_barrier_at_the_opposite_face_eV": 2.7, "k_mesh": [4, 4, 1], "largest_force_eV_per_angstrom": 0.097, "relaxation_settled": true, "thickest_mixed_layer_angstrom": 0.0, "contact_atoms": 70, "contact_atoms_over_3.6_angstrom_from_the_semiconductors": 54, "structure_from_the_learned_potential": {"lattice_angstrom": [[6.212, 5.38, 0.0], [-7.765, 2.69, 0.0], [1.596, -0.216, 39.226]], "species": ["Si", "V", "V", "Si", "Si", "Si", "Si", "Si", "V", "V", "V", "V", "Si", "Si", "Si", "Si", "Si", "Si", "Al", "Al", "Al", "Al", "Al", "Al", "Al", "N", "N", "N", "N", "N", "N", "N", "Al", "Al", "Al", "Al", "Al", "Al", "Al", "N", "N", "N", "N", "N", "N", "N", "Al", "Al", "Al", "Al", "Al", "Al", "Al", "N", "N", "N", "N", "N", "N", "N", "Al", "Al", "Al", "Al", "Al", "Al", "Al", "N", "N", "N", "N", "N", "N", "N", "Al", "Al", "Al", "Al", "Al", "Al", "Al", "N", "N", "N", "N", "N", "N", "N", "Al", "Al", "Al", "Al", "Al", "Al", "Al", "N", "N", "N", "N", "N", "N", "N", "Al", "Al", "Al", "Al", "Al", "Al", "Al", "N", "N", "N", "N", "N", "N", "N", "Al", "Al", "Al", "Al", "Al", "Al", "Al", "N", "N", "N", "N", "N", "N", "N", "Al", "Al", "Al", "Al", "Al", "Al", "Al", "N", "N", "N", "N", "N", "N", "N", "Si", "Si", "Si", "Si", "Si", "Si", "V", "V", "Si", "Si", "Si", "Si", "V", "V", "Si", "Si", "V", "V", "V", "Si", "Si", "Si", "Si", "Si", "Si", "Si", "Si", "Si", "Si", "Si", "Si", "V", "V", "V", "Si", "Si", "Si", "V", "V", "V", "Si", "Si", "Si", "V", "V", "V", "Si", "Si", "Si", "Si", "Si", "Si"], "cartesian_positions_angstrom": [[2.024, 6.497, -14.818], [-0.023, 4.677, -14.81], [-4.689, 3.809, -14.811], [2.592, 3.758, -14.776], [-2.068, 2.879, -14.771], [-0.517, 7.364, -14.762], [0.472, 2.015, -14.759], [-2.638, 5.625, -14.738], [4.646, 5.579, -14.757], [2.271, 5.152, -12.851], [-2.37, 4.2, -12.774], [-6.941, 3.376, -12.76], [-4.485, 2.452, -12.779], [-0.278, 5.961, -12.704], [0.231, 3.358, -12.696], [-4.854, 5.13, -12.7], [-2.004, 1.542, -12.677], [4.975, 4.341, -12.574], [1.563, 2.71, -10.309], [-3.109, 5.42, -10.283], [-1.52, 2.686, -10.263], [3.14, 5.377, -10.246], [-4.657, 2.685, -10.274], [6.14, 5.332, -10.24], [0.001, 5.372, -10.23], [-6.247, 3.58, -9.76], [-3.086, 3.601, -9.73], [0.016, 3.578, -9.652], [1.572, 6.273, -9.672], [3.101, 3.582, -9.648], [-1.558, 0.91, -9.618], [-1.553, 6.261, -9.617], [-6.225, 3.586, -7.775], [-3.097, 3.598, -7.765], [1.56, 6.273, -7.749], [3.104, 3.582, -7.734], [0.006, 3.582, -7.731], [-1.557, 0.901, -7.715], [-1.553, 6.271, -7.717], [-4.66, 2.7, -7.217], [1.553, 2.676, -7.18], [-1.558, 2.699, -7.174], [0.004, 0.002, -7.174], [0.009, 5.377, -7.172], [-3.109, 5.374, -7.169], [3.105, 5.375, -7.166], [-4.658, 2.693, -5.278], [-3.108, 5.377, -5.259], [-1.555, 2.694, -5.26], [0.005, 5.379, -5.26], [0.005, 0.001, -5.26], [1.554, 2.684, -5.263], [3.105, 5.379, -5.257], [-6.208, 3.583, -4.688], [3.103, 3.584, -4.686], [-3.11, 3.584, -4.688], [-1.553, 6.274, -4.689], [-1.551, 0.897, -4.689], [0.002, 3.584, -4.688], [1.554, 6.282, -4.691], [-6.212, 3.586, -2.781], [3.106, 3.586, -2.781], [-3.106, 3.586, -2.781], [-1.553, 6.276, -2.781], [-1.553, 0.897, -2.781], [0.0, 3.586, -2.781], [1.553, 6.276, -2.781], [-4.659, 2.69, -2.193], [-3.106, 5.38, -2.193], [-1.553, 2.69, -2.193], [0.0, 5.38, -2.193], [0.0, 0.0, -2.193], [1.553, 2.69, -2.193], [3.106, 5.38, -2.193], [-4.659, 2.69, -0.294], [-3.106, 5.38, -0.294], [-1.553, 2.69, -0.294], [0.0, 5.38, -0.294], [0.0, 0.0, -0.294], [1.553, 2.69, -0.294], [3.106, 5.38, -0.294], [-6.212, 3.586, 0.294], [3.106, 3.586, 0.294], [-3.106, 3.586, 0.294], [-1.553, 6.276, 0.294], [-1.553, 0.897, 0.294], [0.0, 3.586, 0.294], [1.553, 6.276, 0.294], [-6.212, 3.586, 2.193], [3.106, 3.586, 2.193], [-3.106, 3.586, 2.193], [-1.553, 6.276, 2.193], [-1.553, 0.897, 2.193], [0.0, 3.586, 2.193], [1.553, 6.276, 2.193], [-4.659, 2.69, 2.781], [-3.106, 5.38, 2.781], [-1.553, 2.69, 2.781], [0.0, 5.38, 2.781], [0.0, 0.0, 2.781], [1.553, 2.69, 2.781], [3.106, 5.38, 2.781], [-4.661, 2.691, 4.67], [-3.101, 5.38, 4.672], [-1.552, 2.688, 4.673], [0.002, 5.381, 4.66], [0.002, -0.002, 4.662], [1.552, 2.691, 4.665], [3.106, 5.379, 4.665], [-6.22, 3.589, 5.289], [3.103, 3.587, 5.28], [-3.108, 3.586, 5.282], [-1.542, 6.279, 5.295], [-1.549, 0.886, 5.288], [0.004, 3.594, 5.285], [1.549, 6.272, 5.286], [3.104, 3.594, 7.153], [-3.109, 3.586, 7.161], [0.003, 3.595, 7.16], [1.54, 6.272, 7.161], [-1.544, 0.88, 7.166], [-6.225, 3.586, 7.167], [-1.537, 6.283, 7.175], [-1.537, 2.676, 7.738], [-3.099, 5.402, 7.753], [-4.68, 2.68, 7.764], [1.551, 2.695, 7.798], [3.093, 5.386, 7.795], [-1.544, 8.062, 7.858], [0.004, 5.376, 7.862], [-1.585, 2.679, 9.587], [-3.091, 5.359, 9.608], [-4.638, 2.707, 9.624], [1.548, 2.708, 9.659], [3.087, 5.381, 9.658], [-1.537, 8.056, 9.752], [0.009, 5.379, 9.756], [-3.097, 3.588, 10.093], [3.118, 3.608, 10.248], [-1.569, 0.869, 10.264], [-0.021, 3.547, 10.32], [-6.189, 3.619, 10.326], [1.548, 6.3, 10.375], [-1.546, 6.259, 10.4], [3.356, 3.27, 12.015], [-5.579, 3.88, 12.016], [-0.601, 3.281, 12.02], [-1.819, 1.217, 12.023], [1.946, 6.792, 12.112], [-1.957, 5.78, 12.132], [-3.094, 3.583, 12.22], [3.912, 4.926, 13.97], [-0.177, 1.326, 14.019], [1.777, 3.171, 14.049], [1.238, 5.688, 14.038], [-1.2, 6.867, 14.049], [-5.432, 3.071, 14.191], [-0.741, 4.094, 14.19], [-2.813, 2.265, 14.236], [-3.37, 4.893, 14.239], [-4.664, 5.384, 16.189], [-1.508, 1.782, 16.182], [0.022, 6.27, 16.167], [-2.045, 4.499, 16.231], [1.029, 0.93, 16.196], [2.625, 5.398, 16.117], [-4.13, 2.666, 16.233], [-2.584, 7.148, 16.12], [0.559, 3.545, 16.202], [2.068, 1.79, 18.253], [-2.598, 0.893, 18.231], [-1.032, 5.399, 18.255], [-0.48, 2.678, 18.256], [-5.143, 1.766, 18.257], [-3.575, 6.269, 18.235], [-3.087, 3.58, 18.261], [-7.752, 2.675, 18.239], [1.58, 4.486, 18.238], [-3.326, 4.946, 20.318], [-0.214, 1.349, 20.312], [1.331, 5.836, 20.316], [-0.755, 4.03, 20.308], [-5.417, 3.131, 20.311], [3.905, 4.924, 20.304], [-2.843, 2.214, 20.315], [-1.297, 6.706, 20.322], [1.814, 3.121, 20.31], [-4.641, 5.371, 22.381], [-1.528, 1.786, 22.378], [0.02, 6.268, 22.389], [-2.032, 4.51, 22.382], [1.055, 0.91, 22.389], [2.608, 5.381, 22.363], [-4.128, 2.661, 22.377], [-2.566, 7.15, 22.387], [0.529, 3.546, 22.375]]}, "structure_relaxed_in_r2scan": {"lattice_angstrom": [[6.212, 5.38, 0.0], [-7.765, 2.69, 0.0], [1.695, -0.416, 39.269]], "species": ["Si", "V", "V", "Si", "Si", "Si", "Si", "Si", "V", "V", "V", "V", "Si", "Si", "Si", "Si", "Si", "Si", "Al", "Al", "Al", "Al", "Al", "Al", "Al", "N", "N", "N", "N", "N", "N", "N", "Al", "Al", "Al", "Al", "Al", "Al", "Al", "N", "N", "N", "N", "N", "N", "N", "Al", "Al", "Al", "Al", "Al", "Al", "Al", "N", "N", "N", "N", "N", "N", "N", "Al", "Al", "Al", "Al", "Al", "Al", "Al", "N", "N", "N", "N", "N", "N", "N", "Al", "Al", "Al", "Al", "Al", "Al", "Al", "N", "N", "N", "N", "N", "N", "N", "Al", "Al", "Al", "Al", "Al", "Al", "Al", "N", "N", "N", "N", "N", "N", "N", "Al", "Al", "Al", "Al", "Al", "Al", "Al", "N", "N", "N", "N", "N", "N", "N", "Al", "Al", "Al", "Al", "Al", "Al", "Al", "N", "N", "N", "N", "N", "N", "N", "Al", "Al", "Al", "Al", "Al", "Al", "Al", "N", "N", "N", "N", "N", "N", "N", "Si", "Si", "Si", "Si", "Si", "Si", "V", "V", "Si", "Si", "Si", "Si", "V", "V", "Si", "Si", "V", "V", "V", "Si", "Si", "Si", "Si", "Si", "Si", "Si", "Si", "Si", "Si", "Si", "Si", "V", "V", "V", "Si", "Si", "Si", "V", "V", "V", "Si", "Si", "Si", "V", "V", "V", "Si", "Si", "Si", "Si", "Si", "Si"], "cartesian_positions_angstrom": [[1.899, 6.69, -14.832], [-0.154, 4.897, -14.867], [-4.82, 4.02, -14.831], [2.493, 3.951, -14.78], [-2.161, 3.096, -14.81], [-0.631, 7.575, -14.797], [0.333, 2.244, -14.785], [-2.78, 5.85, -14.765], [4.53, 5.789, -14.759], [2.143, 5.381, -12.837], [-2.482, 4.41, -12.836], [-7.019, 3.575, -12.813], [-4.549, 2.658, -12.775], [-0.387, 6.16, -12.713], [0.207, 3.656, -12.72], [-4.977, 5.28, -12.668], [-2.122, 1.784, -12.66], [4.748, 4.563, -12.512], [1.576, 2.674, -10.328], [-3.094, 5.409, -10.303], [-1.528, 2.62, -10.259], [3.19, 5.334, -10.271], [-4.653, 2.681, -10.289], [6.152, 5.315, -10.27], [-0.01, 5.337, -10.301], [-6.235, 3.553, -9.724], [-3.079, 3.577, -9.714], [0.014, 3.544, -9.673], [1.579, 6.239, -9.734], [3.11, 3.555, -9.634], [-1.539, 0.871, -9.572], [-1.534, 6.242, -9.617], [-6.221, 3.565, -7.79], [-3.089, 3.578, -7.786], [1.567, 6.246, -7.798], [3.112, 3.561, -7.752], [0.012, 3.562, -7.768], [-1.546, 0.875, -7.711], [-1.542, 6.254, -7.743], [-4.652, 2.671, -7.214], [1.557, 2.659, -7.173], [-1.548, 2.683, -7.163], [0.015, -0.022, -7.15], [0.021, 5.357, -7.176], [-3.099, 5.357, -7.161], [3.103, 5.357, -7.158], [-4.655, 2.679, -5.293], [-3.103, 5.366, -5.268], [-1.55, 2.686, -5.268], [0.01, 5.368, -5.276], [0.01, -0.012, -5.261], [1.556, 2.674, -5.274], [3.104, 5.368, -5.266], [-6.202, 3.574, -4.678], [3.107, 3.575, -4.677], [-3.107, 3.574, -4.679], [-1.547, 6.262, -4.677], [-1.549, 0.888, -4.679], [0.006, 3.577, -4.677], [1.555, 6.272, -4.679], [-6.212, 3.586, -2.781], [3.106, 3.586, -2.781], [-3.106, 3.586, -2.781], [-1.553, 6.276, -2.781], [-1.553, 0.897, -2.781], [0.0, 3.586, -2.781], [1.553, 6.276, -2.781], [-4.659, 2.69, -2.193], [-3.106, 5.38, -2.193], [-1.553, 2.69, -2.193], [0.0, 5.38, -2.193], [0.0, 0.0, -2.193], [1.553, 2.69, -2.193], [3.106, 5.38, -2.193], [-4.659, 2.69, -0.294], [-3.106, 5.38, -0.294], [-1.553, 2.69, -0.294], [0.0, 5.38, -0.294], [0.0, 0.0, -0.294], [1.553, 2.69, -0.294], [3.106, 5.38, -0.294], [-6.212, 3.586, 0.294], [3.106, 3.586, 0.294], [-3.106, 3.586, 0.294], [-1.553, 6.276, 0.294], [-1.553, 0.897, 0.294], [0.0, 3.586, 0.294], [1.553, 6.276, 0.294], [-6.212, 3.586, 2.193], [3.106, 3.586, 2.193], [-3.106, 3.586, 2.193], [-1.553, 6.276, 2.193], [-1.553, 0.897, 2.193], [0.0, 3.586, 2.193], [1.553, 6.276, 2.193], [-4.659, 2.69, 2.781], [-3.106, 5.38, 2.781], [-1.553, 2.69, 2.781], [0.0, 5.38, 2.781], [0.0, 0.0, 2.781], [1.553, 2.69, 2.781], [3.106, 5.38, 2.781], [-4.66, 2.69, 4.679], [-3.1, 5.378, 4.68], [-1.552, 2.687, 4.683], [0.003, 5.38, 4.668], [0.002, -0.002, 4.672], [1.554, 2.69, 4.676], [3.107, 5.379, 4.673], [-6.217, 3.586, 5.277], [3.109, 3.588, 5.266], [-3.107, 3.585, 5.275], [-1.541, 6.278, 5.28], [-1.549, 0.887, 5.278], [0.003, 3.593, 5.273], [1.552, 6.272, 5.273], [3.115, 3.593, 7.154], [-3.105, 3.582, 7.174], [0.004, 3.593, 7.166], [1.544, 6.272, 7.164], [-1.546, 0.882, 7.174], [-6.22, 3.581, 7.171], [-1.533, 6.28, 7.175], [-1.538, 2.676, 7.726], [-3.09, 5.396, 7.735], [-4.672, 2.678, 7.747], [1.563, 2.695, 7.746], [3.093, 5.384, 7.771], [-1.549, 8.059, 7.819], [0.006, 5.378, 7.824], [-1.572, 2.686, 9.611], [-3.079, 5.359, 9.619], [-4.646, 2.704, 9.64], [1.566, 2.706, 9.622], [3.091, 5.378, 9.661], [-1.54, 8.056, 9.738], [0.012, 5.368, 9.747], [-3.099, 3.585, 10.087], [3.137, 3.6, 10.205], [-1.573, 0.874, 10.23], [-0.004, 3.549, 10.237], [-6.189, 3.611, 10.243], [1.551, 6.294, 10.341], [-1.534, 6.256, 10.362], [3.394, 3.239, 11.998], [-5.957, 4.11, 12.022], [-0.181, 3.033, 12.016], [-1.849, 1.266, 12.011], [1.924, 6.767, 12.112], [-1.924, 5.787, 12.131], [-3.118, 3.588, 12.191], [3.884, 4.929, 13.887], [-0.254, 1.356, 14.077], [1.801, 3.13, 14.081], [1.218, 5.637, 14.003], [-1.217, 6.931, 14.013], [-5.422, 3.111, 14.115], [-0.792, 4.07, 14.083], [-2.827, 2.269, 14.21], [-3.392, 4.908, 14.213], [-4.684, 5.373, 16.192], [-1.53, 1.8, 16.192], [0.001, 6.279, 16.101], [-2.046, 4.518, 16.186], [1.021, 0.952, 16.169], [2.6, 5.415, 16.089], [-4.159, 2.65, 16.192], [-2.601, 7.136, 16.091], [0.525, 3.538, 16.163], [2.028, 1.793, 18.248], [-2.64, 0.896, 18.226], [-1.062, 5.412, 18.231], [-0.474, 2.689, 18.248], [-5.15, 1.763, 18.232], [-3.573, 6.273, 18.225], [-3.103, 3.588, 18.226], [-7.785, 2.684, 18.211], [1.571, 4.49, 18.207], [-3.334, 4.958, 20.31], [-0.218, 1.361, 20.31], [1.323, 5.848, 20.305], [-0.78, 4.038, 20.304], [-5.437, 3.135, 20.31], [3.888, 4.931, 20.304], [-2.874, 2.218, 20.306], [-1.331, 6.708, 20.316], [1.782, 3.12, 20.303], [-4.658, 5.378, 22.385], [-1.549, 1.798, 22.384], [0.004, 6.27, 22.388], [-2.055, 4.533, 22.392], [1.035, 0.935, 22.406], [2.591, 5.421, 22.37], [-4.148, 2.644, 22.385], [-2.59, 7.141, 22.405], [0.509, 3.541, 22.372]]}}], "notes_on_the_results": {"notes": ["the search could add or remove atoms at the chemical potentials given, as if from a reservoir, and the interface energy includes what that gained; had the two crystals been their only source, with pure elements left over, the same cells would give 2.70 J/m², or less if those elements reacted in turn"]}, "run_times": ["structure search with the learned potential PET-MAD, 3 runs (196 to 255 atoms): 619 to 1,213 s each on 16 vCPUs (AMD EPYC, Intel Xeon).", "r²SCAN relaxation in our DFT code, 3 runs (196 to 255 atoms): 182 to 397 s each on 16 vCPUs (AMD EPYC, Intel Xeon).", "r²SCAN single point in our DFT code (255 atoms): 2,095 s on 16 vCPUs (AMD EPYC).", "r²SCAN single point in our DFT code, 2 runs (196 atoms): 146 to 302 s each on 16 vCPUs (AMD EPYC, Intel Xeon)."]}